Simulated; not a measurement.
{"formula": "La3Ni2Ge4", "space_group": "C2/m", "property": "orbital make-up of the electronic states", "method": {"name": "r²SCAN, with Löwdin's projections of the states", "program": "our DFT code", "known_error": "In our tests on 61 crystals, our DFT code and VASP agreed within 0.05 eV on a centre and 1 point on a share nine times in ten, but another choice of orbitals often changes a share by 10 to 60% of itself, and typically moves a centre by 0.1 eV, or by 0.3 for an early metal's d and 0.7 for a metal's p."}, "notes": ["Our DFT code projects the states on free atoms' orbitals, made orthogonal by Löwdin's method, and our own script averages over energy, so counts and shares are approximate.", "A shell's centre is the mean energy of the middle 80% of its filled states, over all its element's atoms, and its marks are the means around their 10% and 90% points. Its count includes its share of the bonds, so a formally empty shell has one too.", "Energies are from the Fermi level, and states are counted down to −12 eV, or −17 for La 5d, Ge 4s and Ge 4p. A shell may have gaps between its marks, so its centre is a mean and needn't be a level. Weight in a distant band can pull a mark far out, and the centre too.", "Densities of states are of both spins, and are converged to about 5%, except beside narrow peaks and in dips. Those at the Fermi level are averaged over about 0.1 eV, so beside a steep edge they take in its tail.", "The rest of the states lies in shells that aren't named, such as most elements' outer s, or in no orbital, as between the atoms. Most metals' empty p shells aren't projected on, so their neighbours' counts and shares take in part of that weight.", "The d shell of La is wide enough to take in part of the neighbours' states, so its weight in the filled states and at the Fermi level can be too high.", "The f shell of La is empty in the free atom, so its count is mixed in from other states, and its weight in the filled states and at the Fermi level depends much on the projection."], "values": {"filled_shells": {"La 5d": {"electrons_per_atom": 2.1, "centre_eV": -2.22, "lower_mark_eV": -7.6, "upper_mark_eV": -0.3}, "La 4f": {"electrons_per_atom": 0.2, "centre_eV": -1.45, "lower_mark_eV": -4.6, "upper_mark_eV": -0.2}, "Ni 3d": {"electrons_per_atom": 8.9, "centre_eV": -1.65, "lower_mark_eV": -2.7, "upper_mark_eV": -0.7}, "Ge 4s": {"electrons_per_atom": 1.4, "centre_eV": -8.43, "lower_mark_eV": -10.1, "upper_mark_eV": -4.9}, "Ge 4p": {"electrons_per_atom": 3.0, "centre_eV": -2.44, "lower_mark_eV": -5.9, "upper_mark_eV": -0.5}}, "states_at_the_fermi_level_per_eV_per_atom": 0.57, "mean_states_per_eV_per_atom_in_ranges_from_the_fermi_level": {"−1.5 to 0 eV": 1.06, "−0.3 to 0 eV": 0.8, "0 to 0.3 eV": 0.38, "0 to 1.5 eV": 0.4}, "shares_at_the_fermi_level_percent": {"La 5d": 34, "Ge 4p": 28, "Ni 3d": 27, "La 4f": 4, "Ge 4s": 1, "the rest": 5}, "states_at_the_fermi_level_per_eV_per_atom_of_its_element": {"La 5d": 0.59, "La 4f": 0.062, "Ni 3d": 0.7, "Ge 4s": 0.017, "Ge 4p": 0.36}}, "structure": {"cell": {"a": 11.349, "b": 4.204, "c": 8.423, "beta": 98.76}, "sites": [["La", "2a", 0, 0, 0], ["La", "4i", 0.3391, 0, 0.3395], ["Ni", "4i", 0.394, 0, 0.7203], ["Ge", "4i", 0.0598, 0, 0.3792], ["Ge", "4i", 0.2798, 0, 0.9265]], "relaxed_in": "r²SCAN", "starting_structure": "a calculated one from the Alexandria database"}, "ground_state": {"method": "r²SCAN", "program": "our DFT code", "energy_above_hull_meV_per_atom": 0, "magnetic_order": "none"}, "notes_on_the_results": {"notes": ["Within 1.5 eV of the Fermi level the density of states, per eV and atom and averaged over about 0.1 eV, is highest (2.33) at the lower end of that range. Within 1.5 eV of the Fermi level it is lowest (0.25) at +1.35 eV."]}, "run_times": {"this_property": ["Our DFT code, r²SCAN single point with density of states (9 atoms, 405 k-points, 2,312-point k-mesh for the density of states): 54 s on 16 vCPUs (AMD EPYC)."]}}